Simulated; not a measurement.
{"formula": "Mg6Se5S", "space_group": "C2/m", "property": "point defect", "of": {"defect": "interstitial Se"}, "method": {"name": "r²SCAN supercell at one k-point, searched from several starting structures in PBEsol, corrected for its size, and set against HSE06's band edges", "program": "VASP 6.6.1, with our DFT code for the band edges and the permittivity, and pydefect 0.10.1 for the correction", "known_error": "This sort of defect wasn't checked systematically, but donors' levels deeper than 0.1 eV were 0.4 eV from measured ones on average, and anion vacancies' 0.6 eV; formation energies were 0.5 eV off for Schottky and Frenkel pairs, nearly all in halides, and a like calculation of neutral oxygen vacancies was 0.8 eV off."}, "notes": ["Charges from 0 to −2 were calculated, in a supercell of 48 atoms whose images lie 10.2 Å apart. There, at one mean-value k-point, away from Γ, VASP relaxed 22 defect structures with PBEsol, and then, with r²SCAN, the best at each charge that the defect held. A relaxation stops, often at its first step in the second functional, once it is predicted to gain under 4 meV more in the first or 8 meV in the second, and that gain is counted. One that runs out of steps may have up to 50 meV left. The size correction (after Kumagai and Oba) uses a static permittivity of 17.1 to 17.2 by axis.", "Aligned by the mean electrostatic potential, HSE06's valence-band top lies 0.34 eV below r²SCAN's, and its conduction-band bottom 0.10 eV below r²SCAN's, whose gap is 2.54 eV with the supercell's settings. Unless it is said below, a deep level stays put while those edges move, so its depth changes by that edge's shift.", "Only its likeliest places were calculated, so a lower one may have been missed. Only the nearest neighbours are listed, so longer bonds may be left out. HSE06 often makes so wide a gap too narrow, by a few tenths of an eV or, in the widest, by over 2 eV, so levels may lie further from one edge or both than is given, and one just inside the true gap may be missed. The edges' error also passes into the formation energies of charged states, and of those with a shallow or localised carrier.", "The remaining notes are on the crystal's structure and ground state.", "The gap in r²SCAN is typically 20 to 30% too narrow, by our tests."], "values": {"host_band_gap_eV": 2.78, "stable_charges": [0], "further_charges_may_be_stable": true, "transition_levels": [], "formation_energy_with_fermi_level_at_valence_band_top_eV": {"0": 2.21, "-1": 5.55, "-2": 8.66}, "formation_energy_with_fermi_level_in_mid_gap_eV": 2.21, "growth_for_these_energies": {"favours_the_defect": "most", "chemical_potentials_from_elements_at_0_K_eV": {"Se": -0.03}, "in_equilibrium_with": ["the phases into which the crystal would decompose, in its place", "solid MgSe from the Materials Project", "solid MgSe₂ from the Materials Project"]}, "opposite_growth": {"chemical_potentials_from_elements_at_0_K_eV": {"Se": -2.95}, "in_equilibrium_with": ["the phases into which the crystal would decompose, in its place", "elemental Mg", "solid MgSe from the Materials Project"], "adds_to_formation_energy_eV": 2.91}}, "structure": {"cell": {"a": 6.65, "b": 11.519, "c": 6.648, "beta": 109.47}, "sites": [["Mg", "4i", 0.2573, 0, 0.7463], ["Mg", "8j", 0.2447, 0.3375, 0.7469], ["Se", "2a", 0, 0, 0], ["Se", "4g", 0, 0.3331, 0], ["Se", "4h", 0, 0.1669, 0.5], ["S", "2d", 0, 0.5, 0.5]], "relaxed_in": "r²SCAN", "starting_structure": "a calculated one from the Alexandria database"}, "ground_state": {"method": "r²SCAN", "program": "our DFT code", "energy_above_hull_meV_per_atom": 16, "magnetic_order": "none"}, "notes_on_the_results": {"notes": ["The defect is neutral at every Fermi level, with no level in the gap.", "At a charge of 0, it has 1 S at 2.14 Å and 3 Mg at 2.53 Å, and one S atom has moved 1.1 Å away from it.", "These energies put the crystal 16 meV per atom above its competing phases of other formulas, which is within the functional's error, so it is taken as level with them, which narrows the chemical potentials' range or fixes them. From its element at 0 K, whatever else that would form, it costs 0.03 eV less.", "No run was made at a positive charge, since the search stops where PBEsol shows no level of the defect's own for more holes, so such a state isn't ruled out. At charges of 0 and −2, six of the structures began with this Se exchanged with a nearby S. Low-lying results were relaxed at neighbouring charges too. The promising ones were relaxed with r²SCAN too, and were to count only where they lay over 0.05 eV below the best other structure. In VASP's runs with r²SCAN, those led to a lower structure than the rest of the search did, by 0.33 eV at −1 and 0.32 eV at −2. At −1 and −2 this Se has taken the place of one S, and lies 0.24 to 0.54 Å from that site. So the defect is there really Se on S's site, with an interstitial S 2.93 to 3.12 Å away. At −1 that S has 3 Mg at 2.38 Å and 1 Se at 2.46 Å. No barrier between the forms was calculated, so a higher one may persist, with other levels. At 0 a structure with this Se on S's site and one with it sharing S's site are about equally low, so which of them the defect takes is uncertain. Once this Se has the site of one S, and that atom lies about 4.2 Å away or more, the two are taken as separate defects, and aren't counted here. In PBEsol such a pair lies below the structure that is counted, by about 0.3 eV at 0, with the S 5.7 Å away. So there, and perhaps at other charges, the defect is only metastable. Once it has parted, its energies, levels and stable charges would be those two defects', and not these.", "Where this defect's charge is −2, an atom has left its site, or a carrier lies some way off, so the defect has no clear centre. The size correction's point charge is then put at whichever of several places, among the defect's parts, makes the correction largest. One point charge describes so extended a defect only roughly, so that energy and its levels are less sure."]}, "run_times": {"this_property": ["Our DFT code, r²SCAN single point (12 atoms, 36 k-points): 6 s on 4 vCPUs (AMD EPYC).", "Our DFT code, HSE06 single point with band energies (12 atoms, 36 k-points, bands at 2 k-points): 66 s on 16 vCPUs (AMD EPYC).", "Our DFT code, r²SCAN single point with band energies (12 atoms, 100 k-points, bands at 4 k-points): 13 s on 4 vCPUs (AMD EPYC).", "Our DFT code, r²SCAN DFPT Γ-point phonons, permittivity and Born charges with their ground state (12 atoms, 4×4×4 k-mesh, further k-points of its own for the field's response): 51 s on 16 vCPUs (AMD EPYC).", "pydefect, finite-size charge corrections, 14 runs: 2 to 3 s each on 4 vCPUs, summing to 31 s.", "Its runs, timed or not, include those on the perfect crystal, and any on an element, but not those behind its hull of competing phases."]}}